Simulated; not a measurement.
{"formula": "HfTi2Nb", "space_group": "P4/mmm", "property": "relaxed structure and formation energy", "method": {"name": "r²SCAN", "program": "dft", "known_error": "On alloys and other crystals with few anions or none in our tests, it missed measured formation enthalpies by 0.05 eV per atom and volumes by 1.5% on average. Its competing phases and elements may have used any of our builds. Put on one zero, their energies agreed within 0.13 meV per atom in nine of ten, but about one magnetic run in fifty ended in another state."}, "notes": ["A learned potential took the relaxation's first steps, and DFT finished it. No distortion of lower symmetry was looked for, except any that an order of spins or orbitals brings, so the crystal may be unstable against one.", "The values with spin–orbit coupling rest on a further run, with no atom moved and the spins started along c. All the others leave it out.", "The hull is built from a list of measured and predicted phases of these elements, in the same method. Most of those were relaxed by a learned potential and then loosely by DFT, which in a few left the potential's cell as it was.", "In our tests the cohesive energies of 22 transition metals missed by 0.4 eV per atom on average, and a compound carries its elements' errors in proportion.", "The states at the Fermi level are averaged over about 0.1 eV.", "The formation energy is relative to hcp Hf, ω-Ti (lower in r²SCAN than its usual form) and bcc Nb.", "Our list of phases has no other structure of this formula, so none was compared.", "r²SCAN can give a metal moments that are too large, or that the real one lacks, and can choose the wrong order."], "values": {"formation_energy_eV_per_atom": 0.036, "energy_above_hull_meV_per_atom": 49, "cohesive_energy_eV_per_atom": 5.5, "band_gap_eV": 0.0, "states_at_fermi_level_per_eV_per_atom": 0.91, "unenhanced_sommerfeld_coefficient_mJ_per_K2_per_mol_of_atoms": 2.15, "density_g_per_cm3": 8.02, "volume_Å3_per_atom": 19.01, "magnetic_order": "antiferromagnetic", "kind_of_order_is_decided_in_this_method": true, "net_moment_μB_per_formula_unit": 0.0, "formation_energy_with_spin_orbit_eV_per_atom": 0.032, "band_gap_with_spin_orbit_eV": 0.0, "states_at_fermi_level_with_spin_orbit_per_eV_per_atom": 0.93, "dimensions_of_bonding": 3, "is_polar": false, "nearest_neighbours_Å": {"Ti–Nb": 2.82, "Hf–Ti": 3.02}, "neighbours": {"Hf": "8 Ti at 3.02 Å, 2 Nb at 3.35 Å and 4 Hf at 3.37 Å", "Ti": "4 Nb at 2.82 Å, 5 Ti (1 at 3.01 and 4 at 3.37 Å) and 4 Hf at 3.02 Å", "Nb": "8 Ti at 2.82 Å, 2 Hf at 3.35 Å and 4 Nb at 3.37 Å"}, "lowest_mixture_of_other_formulas": [{"formula": "HfTi2", "space_group": "P6/mmm", "share_of_atoms": 0.75, "formation_energy_eV_per_atom": -0.017, "structure_is_from": "OQMD"}, {"formula": "Nb", "share_of_atoms": 0.25}], "energy_above_that_mixture_meV_per_atom": 49}, "structure": {"cell": {"a": 3.367, "c": 6.71}, "sites": [["Hf", "1a", 0, 0, 0], ["Ti", "2h", 0.5, 0.5, 0.2758], ["Nb", "1b", 0, 0, 0.5]], "relaxed_in": "r²SCAN", "before_relaxation": {"source": "a calculated one from the Alexandria database", "space_group": "P4/mmm", "cell": {"a": 3.371, "c": 6.579}, "sites": [["Hf", "1a", 0, 0, 0], ["Ti", "2h", 0.5, 0.5, 0.2825], ["Nb", "1b", 0, 0, 0.5]]}}, "run_times": {"relaxation_and_ground_state": ["The learned potential PET-MAD, first guess at the structure, which DFT may not use (4 atoms): 14 s on 4 vCPUs (AMD EPYC).", "r²SCAN single point, 23 runs: from 6 s (4 atoms, 400 k-points, light settings) to 37 s (8 atoms, 576 k-points, spin-polarised) on 4 vCPUs (AMD EPYC), summing to 4.6 min.", "r²SCAN relaxation, 3 runs (4 atoms, 486 k-points): from 15 s (6 steps) to 27 s (spin-polarised, 8 steps) on 4 vCPUs (AMD EPYC), summing to 65 s.", "r²SCAN relaxation, 2 runs: 15 s (4 atoms, 2,744 k-points, 5 steps) and 21 s (8 atoms, 256 k-points, spin-polarised, 6 steps) on 16 vCPUs.", "r²SCAN single point with band energies (8 atoms, 576 k-points, bands at 157 k-points, spin-polarised): 18 s on 16 vCPUs (AMD EPYC).", "r²SCAN single point with density of states (8 atoms, 108 k-points, 864-point k-mesh for the density of states, spin-polarised): 22 s on 4 vCPUs (AMD EPYC).", "r²SCAN+SOC single point with density of states (8 atoms, 108 k-points, 864-point k-mesh for the density of states): 18 s on 16 vCPUs (AMD EPYC).", "Together these used 44 vCPU-minutes."]}}